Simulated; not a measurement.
{"formula": "V6Al2C", "space_group": "Immm", "property": "relaxed structure and formation energy", "method": {"name": "r²SCAN", "program": "dft", "known_error": "On magnetic metals in our tests, it missed measured formation enthalpies by 0.08 eV per atom and volumes by 2% on average. Its competing phases and elements may have used any of our builds. Put on one zero, their energies agreed within 0.13 meV per atom in nine of ten, but about one magnetic run in fifty ended in another state."}, "notes": ["The hull is built from a list of measured and predicted phases of these elements, in the same method. Most of those were relaxed by a learned potential and then loosely by DFT, which in a few left the potential's cell as it was.", "In our tests the cohesive energies of 22 transition metals missed by 0.4 eV per atom on average, and a compound carries its elements' errors in proportion.", "The states at the Fermi level are averaged over about 0.1 eV.", "A label such as V1 counts that element's sites, in the structure's order.", "The formation energy is relative to bcc V, fcc Al and graphite.", "Our list of phases has no other structure of this formula, so none was compared."], "caution": "Some of these results are doubtful; see the notes after them.", "values": {"formation_energy_eV_per_atom": -0.313, "energy_above_hull_meV_per_atom": 90, "cohesive_energy_eV_per_atom": 5.07, "band_gap_eV": 0.0, "states_at_fermi_level_per_eV_per_atom": 0.4, "unenhanced_sommerfeld_coefficient_mJ_per_K2_per_mol_of_atoms": 0.94, "density_g_per_cm3": 5.28, "volume_Å3_per_atom": 12.98, "magnetic_order": "antiferromagnetic", "kind_of_order_is_decided_in_this_method": false, "net_moment_μB_per_formula_unit": 0.0, "dimensions_of_bonding": 3, "is_polar": false, "nearest_neighbours_Å": {"V–C": 1.97, "V–Al": 2.66}, "neighbours": {"V1": "1 C at 1.97 Å, 9 V (4 at 2.54, 4 at 2.85 and 1 at 3.00 Å) and 4 Al (2 at 2.83 and 2 at 3.00 Å)", "V2": "1 C at 2.06 Å, 8 V at 2.54 to 3.06 Å and 4 Al (2 at 2.66 and 2 at 2.72 Å)", "Al": "12 V at 2.66 to 3.00 Å", "C": "6 V (2 at 1.97 and 4 at 2.06 Å) [CV₆ octahedron]"}, "shortest_distances_of_other_pairs_Å": {"Al–Al": 3.23}, "lowest_mixture_of_other_formulas": [{"formula": "V3Al", "space_group": "Fm-3m", "share_of_atoms": 0.593, "formation_energy_eV_per_atom": -0.278, "structure_is_from": "our own calculations"}, {"formula": "V2AlC", "space_group": "P6_3/mmc", "share_of_atoms": 0.296, "formation_energy_eV_per_atom": -0.59, "structure_is_from": "the Materials Project"}, {"formula": "V2C", "space_group": "Pnma", "share_of_atoms": 0.111, "formation_energy_eV_per_atom": -0.572, "structure_is_by_analogy": true}], "energy_above_that_mixture_meV_per_atom": 90}, "structure": {"cell": {"a": 5.649, "b": 5.964, "c": 6.934}, "sites": [["V", "4i", 0, 0, 0.284], ["V", "8n", 0.2589, 0.2432, 0], ["Al", "4j", 0.5, 0, 0.2668], ["C", "2a", 0, 0, 0]], "relaxed_in": "r²SCAN", "before_relaxation": {"source": "a calculated one from the Alexandria database", "space_group": "Immm", "cell": {"a": 5.691, "b": 5.937, "c": 6.988}, "sites": [["V", "4i", 0, 0, 0.2837], ["V", "8n", 0.2578, 0.2434, 0], ["Al", "4j", 0.5, 0, 0.2641], ["C", "2a", 0, 0, 0]]}}, "notes_on_the_results": {"notes": ["DFT reaches this structure both by itself and after a learned potential has taken the relaxation's first steps. No distortion of lower symmetry was looked for, except any that an order of spins or orbitals brings, so the crystal may be unstable against one.", "The V₂C in the mixture lies 9 meV per atom below a measured form, which is in space group Pbcn (COD 1533881).", "The relaxed crystal is itself among the listed phases, one from Alexandria.", "The magnetic order is undecided, since the lowest states are too close to rank with confidence. DFT often gives a metal weak moments that the real one lacks, so this one's may not be real."]}, "run_times": {"relaxation_and_ground_state": ["The learned potential PET-OMat, first guess at the structure, which DFT may not use (9 atoms): 8 s on 4 vCPUs (Intel Xeon).", "r²SCAN single point, 7 runs (9 atoms): from 5 s (72 k-points, spin-polarised) to 51 s (9×9×9 k-mesh, spin-polarised) on 4 vCPUs, summing to 2.1 min.", "r²SCAN single point, 5 runs (spin-polarised, light settings): from 6 s (18 atoms, 144 k-points) to 11 s (9 atoms, 288 k-points) on 16 vCPUs, summing to 44 s.", "r²SCAN relaxation, 3 runs (9 atoms): from 7 s (5×5×5 k-mesh, 6 steps) to 19 s (7×7×7 k-mesh, 9 steps) on 4 vCPUs, summing to 40 s.", "r²SCAN relaxation (9 atoms, 7×7×7 k-mesh, spin-polarised, 7 steps): 39 s on 16 vCPUs (AMD EPYC).", "r²SCAN single point with band energies (9 atoms, 9×9×9 k-mesh, bands at 280 k-points, spin-polarised): 1.8 min on 4 vCPUs (Intel Xeon 6975P-C).", "Together these used 41 vCPU-minutes."]}}